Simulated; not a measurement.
{"formula": "Rb2HgF4", "space_group": "I4/mmm", "property": "shifts of the vibrations at Γ with pressure", "method": {"name": "harmonic modes at Γ, from force constants by perturbation theory in r²SCAN, in cells with 2% less and more volume, with the shape and atoms relaxed", "program": "The DFT code, with our own scripts for the modes and their slopes", "known_error": "In our tests on 14 insulators without moments, half of 62 measured slopes, all under 10 cm⁻¹ per GPa, were met within 0.4, and nine in ten within 1.1."}, "notes": ["A Grüneisen parameter is −d ln ν/d ln V, and a slope is that times the frequency over the bulk modulus, both at zero pressure and 0 K.", "A line whose frequency is imaginary or zero is given no shift.", "Under 50 cm⁻¹ neither a Grüneisen parameter nor a slope counts as a value, since a small error in the forces can change them much.", "In our tests, two codes' Grüneisen parameters differed by up to 0.15 for lines above 170 cm⁻¹, and mostly by up to 0.4 for those from 90 to 150, and none under 90 was compared. For a line near 90 cm⁻¹ that pressure softens fast, they were −5.9 and −4.4.", "Polar modes are taken at their transverse frequencies.", "A negative frequency is an imaginary one.", "Wavevectors q are in the reciprocal axes of the conventional cell.", "The values leave out spin–orbit coupling.", "The remaining notes are on the crystal's structure and ground state.", "A real form can lie above another if it is made at high pressure or temperature. DFT can also misrank two forms, as r²SCAN puts rutile above anatase, and hcp Co above bcc.", "The gap of a halide in r²SCAN is typically 25 to 35% too narrow, by our tests.", "With spin–orbit coupling a gap in r²SCAN is usually too narrow, so it needn't be nearer the real one than the gap without."], "caution": "Some of these results are doubtful; see the notes after them.", "values": {"highest_mode_slope_cm-1_per_GPa": 26.3, "highest_mode_gruneisen_parameter": 2.62, "least_gruneisen_parameter_of_modes_from_50_cm-1": -1.0, "modes": [{"frequency_cm-1": -15, "symmetry": "Eu", "allowed_in": "infrared", "gruneisen_parameter": null, "slope_cm-1_per_GPa": null, "kinetic_energy_and_motion": "F 61%, Rb 32%"}, {"frequency_cm-1": 32, "symmetry": "Eg", "allowed_in": "Raman", "gruneisen_parameter": null, "slope_cm-1_per_GPa": null, "kinetic_energy_and_motion": "Rb 71%, F 29%"}, {"frequency_cm-1": 78, "symmetry": "Eg", "allowed_in": "Raman", "gruneisen_parameter": -1.0, "slope_cm-1_per_GPa": -2.1, "kinetic_energy_and_motion": "F 71%, Rb 29%"}, {"frequency_cm-1": 81, "symmetry": "Eu", "allowed_in": "infrared", "gruneisen_parameter": -0.3, "slope_cm-1_per_GPa": -0.6, "kinetic_energy_and_motion": "Hg 38%, F 36%, Rb 26%"}, {"frequency_cm-1": 97, "symmetry": "B2u", "allowed_in": "neither Raman nor infrared", "gruneisen_parameter": -0.8, "slope_cm-1_per_GPa": -2.2, "kinetic_energy_and_motion": "F 100%; stretches Rb–F"}, {"frequency_cm-1": 102, "symmetry": "Eu", "allowed_in": "infrared", "gruneisen_parameter": 0.4, "slope_cm-1_per_GPa": 1.2, "kinetic_energy_and_motion": "F 91%; stretches Rb–F"}, {"frequency_cm-1": 102, "symmetry": "A2u", "allowed_in": "infrared", "gruneisen_parameter": 2.8, "slope_cm-1_per_GPa": 7.4, "kinetic_energy_and_motion": "Rb 61%, Hg 34%"}, {"frequency_cm-1": 114, "symmetry": "A1g", "allowed_in": "Raman", "gruneisen_parameter": 2.1, "slope_cm-1_per_GPa": 6.5, "kinetic_energy_and_motion": "Rb 100%"}, {"frequency_cm-1": 148, "symmetry": "A2u", "allowed_in": "infrared", "gruneisen_parameter": -0.6, "slope_cm-1_per_GPa": -2.4, "kinetic_energy_and_motion": "F 87%; stretches Rb–F"}, {"frequency_cm-1": 335, "symmetry": "A1g", "allowed_in": "Raman", "gruneisen_parameter": 0.81, "slope_cm-1_per_GPa": 7.2, "kinetic_energy_and_motion": "F 100%; stretches Rb–F"}, {"frequency_cm-1": 339, "symmetry": "A2u", "allowed_in": "infrared", "gruneisen_parameter": 0.54, "slope_cm-1_per_GPa": 4.9, "kinetic_energy_and_motion": "F 91%; stretches Rb–F"}, {"frequency_cm-1": 379, "symmetry": "Eu", "allowed_in": "infrared", "gruneisen_parameter": 2.62, "slope_cm-1_per_GPa": 26.3, "kinetic_energy_and_motion": "F 94%"}], "bulk_modulus_GPa": 38, "percent_change_of_axes_for_1_percent_of_volume": {"a": 0.4, "c": 0.19}}, "structure": {"cell": {"a": 4.582, "c": 13.748}, "sites": [["Rb", "4e", 0, 0, 0.3594], ["Hg", "2a", 0, 0, 0], ["F", "4c", 0, 0.5, 0], ["F", "4e", 0, 0, 0.1631]], "relaxed_in": "r²SCAN", "starting_structure": "a calculated one from the Materials Project"}, "ground_state": {"method": "r²SCAN", "program": "dft", "energy_above_hull_meV_per_atom": 6, "magnetic_order": "none"}, "notes_on_the_results": {"notes": ["The lowest frequency is too near zero to tell whether the crystal would distort, since for such a vibration a real one under 32 cm⁻¹ can't be told from an imaginary one.", "Its harmonic spectrum, by frozen waves, has a mode of 60i cm⁻¹ at q = (1/2, 1/2, 0), so the crystal may distort at 0 K, and all of this is for the undistorted structure.", "The remaining notes are on the crystal's structure and ground state.", "The crystal lies 6 meV per atom above another structure of this formula, one from our own calculations in space group Cmce."]}, "run_times": {"this_property": ["r²SCAN relaxation in a fixed cell, 5 runs (7 atoms, 256 k-points): from 9 s (1 step) to 14 s (4 steps) on 4 vCPUs (AMD EPYC), summing to 60 s.", "r²SCAN DFPT Γ-point phonons with their ground state, 3 runs (7 atoms, 75 k-points): 42 to 44 s each on 4 vCPUs (Intel Xeon), summing to 2.1 min.", "Together these used 13 vCPU-minutes."]}}